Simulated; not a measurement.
{"formula": "Ba2CuP2", "space_group": "C2/m", "property": "optical response and colour of a metal", "method": {"name": "r²SCAN+rVV10", "program": "dft", "known_error": "In our tests on 21 metals, its reflectance near 633 nm missed the measured one by 4 percentage points in the median, but by 19 to 28 in copper, TiN and AuAl₂, and in an earlier test by 38 in VN."}, "notes": ["The spectrum is that of independent particles, without local fields or spin–orbit coupling. The free electrons' damping isn't calculated, but taken as 0.1 eV. The transitions between bands are smeared by 0.1 eV, and their lifetimes, which would smooth peaks and dips, are left out.", "A reflectance is a flat surface's at normal incidence, and the colour is that of its mirror reflection in daylight. They and ε are means over polarisations. The film is free-standing and has that mean ε, and the sunlight is AM1.5G. The sphere is far smaller than the wavelength, and a value for a range is a mean over photon energy. The dip is the lowest clear local minimum from 390 to 750 nm, and its place is only rough.", "r²SCAN+rVV10 puts the filled d bands of Cu too high, so any transitions from them begin too low, in a true metal by some tenths of an eV."], "caution": "Some of these results are doubtful; see the notes after them.", "structure": {"cell": {"a": 11.561, "b": 4.235, "c": 10.975, "beta": 107.37}, "sites": [["Ba", "4i", 0.0891, 0, 0.4069], ["Ba", "4i", 0.2991, 0, 0.8548], ["Cu", "4i", 0.4296, 0, 0.1702], ["P", "4i", 0.0374, 0, 0.9141], ["P", "4i", 0.3567, 0, 0.347]], "relaxed_in": "r²SCAN+rVV10", "starting_structure": "a calculated one from the Alexandria database"}, "values": {"unscreened_plasma_energy_of_free_electrons_eV": null, "polarisation_of_plasmon_and_onset": "none, as they are those of the mean ε", "lowest_plasmon_eV": null, "interband_onset_eV": 0.94, "reflectance_percent": {"450 nm": 39, "550 nm": 35, "633 nm": 36, "650 nm": 36}, "permittivity_at_633_nm": {"ε1": 11, "ε2": 9.0}, "dip_in_reflectance": {"wavelength_nm": 530, "reflectance_percent": 35}, "interband_ε2": {"0.5 eV": 0.26, "0.75 eV": 0.56, "1 eV": 1.6, "1.25 eV": 4.7, "1.5 eV": 7.3, "2 eV": 9.4, "3 eV": 10, "5 eV": 7.4}, "colour_CIELAB": {"L*": 66, "a*": 2, "b*": -3, "C*": 4}, "sunlight_absorbed_by_an_opaque_piece_percent": 63, "daylight_through_a_10_nm_film_percent": 40, "width_of_hyperbolic_range_eV": 0.0, "absorption_of_a_small_sphere_in_water_um2_per_um3": {"400 to 700 nm": 11, "700 to 1350 nm": 2.3}, "mean_interband_ε2_from_800_to_2500_nm": 2.9}, "ground_state": {"method": "r²SCAN+rVV10", "program": "dft", "energy_above_hull_meV_per_atom": 27, "magnetic_order": "none"}, "notes_on_the_results": {"notes": ["In this method it is a semimetal, whose few free carriers depend on how the Fermi level is smeared. Their plasma energy comes out about 0.4 eV (0.6 along b, 0.3 at 45° from c and 0.3 at 28° from a), which is too rough to count as a value, and the plasmon gets none either.", "Up to 8 eV, the mean ε₂ of the transitions between bands has a local peak of 12 at 2.7 eV. It first reaches 1 at 0.94 eV.", "At 633 nm, depending on the polarisation, the reflectance runs from 31 to 41%, a contrast of 10 points.", "The absorption of a small sphere of it in water has no strong, clear peak between 0.5 and 5 eV, but rises to 50 μm² per μm³ by 5 eV. The sphere's plasmon needs ε₁ near −3.5 and a small ε₂.", "From 5.11 eV to 6.30 eV, ε₁ is negative for one polarisation and positive for another, and that is the widest of several such stretches. But to count as hyperbolic it has to be larger in size than ε₂ in both, and no such range is 0.05 eV wide. Within that stretch it comes nearest at 5.64 eV, where ε is −0.41 + 5.9i along b and 1.4 + 7.1i at 42° from a.", "The remaining notes are on the crystal's structure and ground state.", "The ground state's bands, in r²SCAN+rVV10, touch or overlap only slightly, and that functional can close a real gap."]}, "run_times": {"this_property": ["r²SCAN+rVV10 single point with independent-particle optics (10 atoms, 240 k-points, 140 bands, k·p interpolation between the k-points): 54 s on 16 vCPUs (AMD EPYC)."]}}